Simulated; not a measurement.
{"formula": "C6H4AgN5", "space_group": "P-1", "property": "Seebeck coefficient against doping and temperature", "of": {"carriers": "holes"}, "method": {"name": "Boltzmann equation at a constant relaxation time, on HSE06's bands with spin–orbit coupling, as our own script fitted them to its levels and r²SCAN's", "program": "The DFT code and BoltzTraP2 26.3.1", "known_error": "In our only tests with gaps over 1 eV in r²SCAN, on three oxides and TiCoSb, whose gaps reach 2.2 eV, it fell short of all 14 measured coefficients, typically by a third."}, "notes": ["BoltzTraP2 interpolated the bands from 189 k-points that symmetry leaves distinct, and misses further points near the edges by about 1 meV.", "Each mass is that of one parabolic band with as many holes and the same conductivity or Seebeck coefficient.", "The values without an axis are for grains of all orientations side by side. In so low a symmetry the axes are the conductivity's principal ones, which are found anew at each doping and temperature.", "While one sign of carrier conducts, the coefficient depends on how the relaxation time changes with energy, and not on its length. The second set of values has scattering in proportion to the density of states, which in doped crystals missed measurements by more, nearly always falling short, and sometimes had the wrong sign.", "The highest power factor is sought among the dopings of 10¹⁷ to 10²¹ per cm³ that give the coefficient the carriers' own sign, and leave the Fermi level within 0.5 eV of the gap.", "Doping only moves the Fermi level in the static crystal's bands, which is crude at 10²¹ per cm³. Phonon drag and polarons are left out, and whether the crystal can be so doped or so heated isn't calculated.", "The remaining notes are on the crystal's structure and ground state.", "The gap in r²SCAN+rVV10 is typically 20 to 30% too narrow, by our tests."], "structure": {"cell": {"a": 6.23, "b": 7.463, "c": 7.937, "alpha": 77.89, "beta": 77.11, "gamma": 67.68}, "sites": [["Ag", "2i", 0.2204, 0.1534, 0.4001], ["C", "2i", 0.008, 0.2815, 0.9505], ["C", "2i", 0.1168, 0.5667, 0.1659], ["C", "2i", 0.12, 0.8022, 0.8978], ["C", "2i", 0.2237, 0.4579, 0.6633], ["C", "2i", 0.2516, 0.2236, 0.9207], ["C", "2i", 0.3616, 0.3111, 0.7734], ["N", "2i", 0.0123, 0.478, 0.3046], ["N", "2i", 0.0296, 0.9153, 0.7568], ["N", "2i", 0.2118, 0.9505, 0.6499], ["N", "2i", 0.3501, 0.7689, 0.8798], ["N", "2i", 0.4024, 0.8628, 0.724], ["H", "2i", 0.3074, 0.5098, 0.1412], ["H", "2i", 0.301, 0.5317, 0.547], ["H", "2i", 0.3521, 0.1131, 1.013], ["H", "2i", 0.4483, 0.7342, 0.2543]], "relaxed_in": "r²SCAN+rVV10", "starting_structure": "a measured one from the Crystallography Open Database"}, "values": {"net_doping_per_cm3": [1e+18, 1e+19, 1e+20, 1e+21], "seebeck_coefficient_microvolt_per_K": {"300 K": [688, 490, 293, 112], "600 K": [758, 560, 362, 167], "900 K": [788, 590, 391, 192]}, "seebeck_coefficient_with_scattering_by_density_of_states_microvolt_per_K": {"300 K": [644, 446, 250, 66], "600 K": [716, 518, 320, 126], "900 K": [758, 560, 362, 166]}, "seebeck_coefficient_by_axis_microvolt_per_K": {"best conducting": {"300 K": [687, 488, 291, 104], "600 K": [752, 554, 356, 169], "900 K": [793, 594, 396, 199]}, "second": {"300 K": [696, 498, 301, 123], "600 K": [767, 568, 370, 166], "900 K": [782, 583, 384, 182]}, "third": {"300 K": [670, 472, 277, 109], "600 K": [752, 554, 356, 163], "900 K": [794, 595, 397, 201]}}, "conductivity_over_relaxation_time_1e18_per_ohm_m_s": {"300 K": [0.0075, 0.075, 0.74, 6.3], "600 K": [0.0053, 0.053, 0.53, 4.7], "900 K": [0.0039, 0.039, 0.39, 3.5]}, "conductivity_over_relaxation_time_by_axis_1e18_per_ohm_m_s": {"best conducting": {"300 K": [0.011, 0.11, 1.1, 9.4], "600 K": [0.0076, 0.076, 0.75, 6.6], "900 K": [0.0056, 0.056, 0.55, 5.1]}, "second": {"300 K": [0.0087, 0.087, 0.86, 7.6], "600 K": [0.0067, 0.067, 0.67, 5.9], "900 K": [0.005, 0.05, 0.49, 4.3]}, "third": {"300 K": [0.0026, 0.026, 0.25, 1.9], "600 K": [0.0017, 0.017, 0.16, 1.4], "900 K": [0.0012, 0.012, 0.12, 1.1]}}, "fermi_level_below_the_valence_band_top_eV": {"300 K": [-0.15, -0.09, -0.03, 0.06], "600 K": [-0.35, -0.24, -0.11, 0.02], "900 K": [-0.58, -0.4, -0.22, -0.03]}, "conductivity_mass_in_electron_masses": {"300 K": [3.8, 3.8, 3.8, 4.5], "600 K": [5.3, 5.3, 5.3, 6.1], "900 K": [7.2, 7.2, 7.3, 8.1]}, "seebeck_mass_in_electron_masses": {"300 K": [4.5, 4.5, 4.5, 4.1], "600 K": [3.9, 3.9, 3.9, 3.6], "900 K": [3.3, 3.3, 3.2, 3.0]}, "highest_power_factor_over_relaxation_time_1e10_W_per_m_K2_s": {"300 K": 9.1, "600 K": 13, "900 K": 13}, "doping_at_that_power_factor_per_cm3": {"300 K": 5e+20, "600 K": 8e+20, "900 K": 1e+21}, "seebeck_coefficient_at_that_power_factor_microvolt_per_K": {"300 K": 168, "600 K": 186, "900 K": 196}, "gap_of_these_bands_eV": 3.98}, "ground_state": {"method": "r²SCAN+rVV10", "program": "dft", "energy_above_hull_meV_per_atom": 303, "magnetic_order": "none"}, "notes_on_the_results": {"notes": ["The bands are r²SCAN's, corrected by a fit to HSE06's own levels at 49 k-points. Near the edges the fit misses a point that is left out of it by about 9 meV, on average.", "The bands have a gap of 3.98 eV, against a gap of 2.88 eV in r²SCAN with spin–orbit coupling.", "Within 0.3 eV of their top, the valence bands have maxima at a point near k = (0.44, 0.18, 0.38) (2 valleys) and at the zone-boundary point k = (0.5, 0.5, 0.5) (one valley, 0.08 eV lower). Here k is in the reciprocal axes of the conventional cell. Valleys with a barrier of under 15 meV between them count as one.", "The remaining notes are on the crystal's structure and ground state.", "Its volume ends 7% smaller than in the measured structure from which it began. The calculation leaves out thermal and zero-point expansion."]}, "run_times": {"this_property": ["r²SCAN single point, 2 runs (32 atoms): 6 s (36 k-points) and 12 s (120 k-points) on 16 vCPUs (AMD EPYC).", "r²SCAN single point with band energies, 3 runs (32 atoms, 36 k-points): from 9 s (bands at 45 k-points) to 16 s (bands at 129 k-points) on 16 vCPUs (AMD EPYC), summing to 34 s.", "r²SCAN+SOC single point with band energies, 4 runs (32 atoms, 36 k-points): from 15 s (bands at 7 k-points) to 61 s (bands at 90 k-points) on 16 vCPUs (AMD EPYC), summing to 2.8 min.", "Gaussian-process model of a hybrid's correction to the bands, 4 runs: 1 to 2 s each on 4 vCPUs (Intel Xeon), summing to 6 s.", "HSE06+SOC single point with band energies, 3 runs (32 atoms, 12 k-points, light settings): from 2.2 min (bands at 18 k-points) to 2.4 min (bands at 12 k-points) on 16 vCPUs (AMD EPYC), summing to 6.8 min.", "BoltzTraP2, band interpolation and Boltzmann transport (32 atoms, 12 bands, 189 irreducible k-points): 4 s on 4 vCPUs (Intel Xeon).", "BoltzTraP2, band interpolation and search for valleys (32 atoms, 12 bands, 189 irreducible k-points): 2 s on 4 vCPUs (Intel Xeon).", "Together these used 2.8 vCPU-hours."]}}